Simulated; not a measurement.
{"formula": "Ta2Rh3Ir3", "space_group": "Pmmm", "property": "electric field gradients and quadrupole couplings", "method": {"name": "r²SCAN", "program": "dft", "known_error": "These runs use's own PAW data, which differ from the ground state's."}, "notes": ["The gradients are for atoms at rest. Vzz is the tensor's principal value of largest size. A coupling is the size of eQVzz/h, for the isotope's tabulated quadrupole moment Q (Stone, IAEA, INDC(NDS)-0833, 2021). A site's number counts its element's sites in the structure's order.", "Spin–orbit coupling is left out, which can move the gradients at and beside Ta and Ir. In our tests it moved some heavy elements' by next to nothing, and Bi's in Bi₂Se₃ by over half."], "caution": "Some of these results are doubtful; see the notes after them.", "structure": {"cell": {"a": 3.88, "b": 3.898, "c": 7.731}, "sites": [["Ta", "2q", 0, 0, 0.2493], ["Rh", "1e", 0, 0.5, 0], ["Rh", "2t", 0.5, 0.5, 0.2498], ["Ir", "1b", 0.5, 0, 0], ["Ir", "1d", 0.5, 0, 0.5], ["Ir", "1g", 0, 0.5, 0.5]], "relaxed_in": "r²SCAN", "starting_structure": "a calculated one from the Open Quantum Materials Database"}, "values": {"sites": {"Ta": {"Vzz_1e21_V_per_m2": 2.64, "asymmetry": 0.99, "isotope": "181Ta", "quadrupole_coupling_size_MHz": 202, "highest_NQR_line_MHz": 38.8}, "Rh1": {"Vzz_1e21_V_per_m2": 2.5, "asymmetry": 0.97}, "Rh2": {"Vzz_1e21_V_per_m2": -1.78, "asymmetry": 0.45}, "Ir1": {"Vzz_1e21_V_per_m2": -5.61, "asymmetry": 0.06, "Vzz_axis": "along b", "isotope": "191Ir", "quadrupole_coupling_size_MHz": 111, "highest_NQR_line_MHz": 55.4}, "Ir2": {"Vzz_1e21_V_per_m2": 4.44, "asymmetry": 0.93, "Vzz_axis": "along c", "isotope": "191Ir", "quadrupole_coupling_size_MHz": 87.5, "highest_NQR_line_MHz": 49.6}, "Ir3": {"Vzz_1e21_V_per_m2": 3.3, "asymmetry": 0.97, "Vzz_axis": "along c", "isotope": "191Ir", "quadrupole_coupling_size_MHz": 65.1, "highest_NQR_line_MHz": 37.3}}}, "ground_state": {"method": "r²SCAN", "program": "dft", "energy_above_hull_meV_per_atom": 0, "magnetic_order": "none"}, "notes_on_the_results": {"notes": ["By Löwdin's projections in the DFT code, Ir1's d orbitals hold 7.91 electrons, and dxy + dx²−y² − (dxz + dyz)/2 − dz² is +0.01, with z along the axis of Vzz; Ir2's d orbitals hold 7.90 electrons, and dxy + dx²−y² − (dxz + dyz)/2 − dz² is −0.02, with z along the axis of Vzz; Ir3's d orbitals hold 7.89 electrons, and dxy + dx²−y² − (dxz + dyz)/2 − dz² is −0.03, with z along the axis of Vzz. These counts move charge from anions to cations, so they compare only between sites with like neighbours, and to about 0.03 electron. A positive imbalance makes Vzz more positive, but uneven p orbitals, which aren't counted, often outweigh it.", "The gradient at Ir1, Ir2 and Ir3 is less sure than the known error says.", "At Ta, Rh1 and Rh2, a coarser mesh of k-points may change the gradient by up to a quarter, or by 0.04 × 10²¹ V/m² where it is small.", "Where the asymmetry is near 1, Vzz's sign and axis say little."]}, "run_times": {"this_property": ["r²SCAN single point with electric field gradients (8 atoms, 3,468 k-points): 3.9 min on 4 vCPUs (Intel Xeon).", "r²SCAN single point with electric field gradients on a coarser k-mesh as a check (8 atoms, 1,568 k-points): 83 s on 4 vCPUs (Intel Xeon).", "r²SCAN single point (8 atoms, 800 k-points): 35 s on 4 vCPUs (AMD EPYC).", "Together these used 23 vCPU-minutes."]}}